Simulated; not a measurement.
{"material": "Al on ZnO(0001)", "family": "contacts to zinc oxide and gallium oxide", "design": {"semiconductor": "ZnO", "face": "(0001)", "contact": "Al"}, "name": "Al on ZnO(0001)", "semiconductor": "ZnO", "semiconductor_face": "(0001)", "contact": "Al", "contact_structure": "fcc", "contact_space_group": "Fm-3m", "spin": "none, so any magnetic order is left out", "terminating_element": null, "segregated_element": null, "method": "Periodic cells of alternating semiconductor and contact, each with two interfaces and its own orientation of the contact, which takes the strain. The learned potential PET-MAD chose each cell's endings and arrangement. Our DFT code then relaxed all but the semiconductor's middle in r²SCAN (PAW, 480 eV). A barrier joins r²SCAN's Fermi level to the bulk's HSE06 band edges through the electrostatic potential in that middle, with spin–orbit coupling in the valence edge. It is the named face's, and the interface energy is the mean of that face's and the opposite one's. The interface energy is against the bulk semiconductor and the strained contact, whose strain energy is the learned potential's, at the chemical potentials given, which are in the middle of any range that is left free, and against the pure element for any added atoms. That with no reservoir has each cell at the potentials that favour it least, of those that the two crystals allow. A relaxation has settled once its forces are under 0.12 eV/Å and the next step promises under 0.03 eV, or once they are under 0.35 eV/Å and two steps have gained under 0.03 eV.", "check_against_measurements": {"summary": "This method failed its comparison with measurements on such contacts. Against published electron barriers of 28 contacts on ZnO and β-Ga₂O₃, it was 0.57 eV off (root mean square), and 0.28 eV too low on average. The difference between two contacts was 0.75 eV off, which is worse than the 0.25 eV of predicting none, as it makes barriers vary with the metal far more than measured ones do. Compounds and interface energies are unchecked. That comparison came before the search was made to favour stoichiometric faces, and a rerun of most of its cases was still worse than predicting none. The calculated gaps of ZnO and β-Ga₂O₃ are only 2.50 and 4.19 eV, against a measured 3.35 (as quoted in Allen's thesis, University of Canterbury, 2008) and 4.88 (as quoted by Mock et al., Physical Review B 96, 245205, 2017), so hole barriers are probably too low. So these values are this method's, and aren't known to be a real contact's.", "properties": {}}, "notes": ["on this polar face the barrier is rough, as the potential's slope in the semiconductor's middle is followed in a straight line to the face", "every interface is clean and at 0 K; the search lets the outer 3 to 4 Å of each crystal mix, which for a reactive metal can take up most or all of the contact, as that may be only 11 Å thick", "the search is short and can miss the lowest arrangement, and the barriers have no image lowering or band bending", "the k-mesh is shifted to leave out the zone's centre, so states at a band's very edge aren't sampled; a negative barrier means that the Fermi level lies in the band, and its size is rough", "VASP supplied the band edges' small steps from the k-mesh to the true extrema, and the spin–orbit shift", "in choosing the cells, any more or less O than a stoichiometric face has was priced at whichever end of the semiconductor's range of chemical potentials favours it least", "the search could add or remove outer atoms, so the element that meets the contact needn't be the one that usually ends this face"], "caution": "Some of these results are doubtful; see the notes after them.", "electron_barrier_eV": -0.17, "hole_barrier_eV": 2.67, "hse06_band_gap_eV": 2.5, "interface_energy_J_per_m2": -5.44, "interface_energy_with_no_reservoir_J_per_m2": -2.55, "values_are": "means over the cells", "cells_without_a_result": 0, "barrier_standard_error_eV": 0.27, "barrier_standard_error_is": "from the 0.27 eV by which such a contact's cells usually scatter", "chemical_potentials_against_the_elements_eV": {"Zn": -1.64, "O": -1.64, "Al": 0.0}, "cells": [{"contact_face": "(111)", "contact_strains_percent": [-0.7, -0.7], "area_angstrom2": 27.3, "formula": "Al22O33Zn27", "electron_barrier_eV": -0.17, "hole_barrier_eV": 2.67, "interface_energy_J_per_m2": -5.44, "rough_electron_barrier_at_the_opposite_face_eV": -0.86, "depth_of_the_deepest_atom_whose_bonding_differs_from_the_bulks_angstrom": 5.4, "k_mesh": [6, 6, 1], "largest_force_eV_per_angstrom": 0.11, "relaxation_settled": true, "thickest_mixed_layer_angstrom": 3.8, "contact_atoms": 22, "contact_atoms_over_3.6_angstrom_from_the_semiconductors": 7, "structure_from_the_learned_potential": {"lattice_angstrom": [[0.0, 5.61, 0.0], [-4.858, -2.805, 0.0], [3.08, 1.106, 39.3]], "species": ["Al", "Al", "Al", "Al", "Zn", "O", "Al", "Al", "O", "O", "O", "Zn", "Zn", "Al", "O", "O", "O", "Zn", "Zn", "Zn", "O", "O", "O", "Zn", "Zn", "Zn", "O", "O", "O", "Zn", "Zn", "Zn", "O", "O", "O", "Zn", "Zn", "Zn", "O", "O", "O", "Zn", "Zn", "Zn", "O", "O", "O", "Zn", "Zn", "Zn", "Zn", "Zn", "Zn", "O", "O", "O", "O", "Zn", "Zn", "Zn", "O", "O", "O", "Al", "O", "Al", "Al", "O", "O", "O", "Al", "Al", "Al", "Al", "Al", "Al", "Al", "Al", "Al", "Al", "Al", "Al"], "cartesian_positions_angstrom": [[-4.15, -2.242, -15.793], [-1.773, 2.034, -15.731], [-4.13, 0.66, -15.72], [-1.729, -0.79, -14.882], [-0.07, 1.982, -13.896], [-1.709, -0.518, -13.022], [-0.119, 0.028, -12.327], [-3.286, 0.043, -12.309], [-3.593, 1.769, -12.042], [-0.581, 0.378, -10.634], [-3.365, -0.529, -10.621], [-2.763, 2.179, -10.242], [-1.544, 4.296, -10.003], [-0.113, 1.948, -9.949], [-3.24, 1.877, -8.309], [-4.861, -0.939, -8.178], [-1.617, 4.668, -8.062], [-3.217, 0.051, -7.531], [-4.83, 2.764, -7.511], [-1.674, 2.793, -7.452], [-3.246, 0.009, -5.571], [0.009, 0.001, -5.557], [-1.623, 2.794, -5.524], [0.01, 1.865, -4.897], [-1.624, 4.684, -4.906], [-3.249, 1.861, -4.882], [0.0, 1.87, -2.929], [-1.619, 4.675, -2.929], [-3.239, 1.87, -2.929], [-3.239, 0.0, -2.296], [0.0, 0.0, -2.296], [-1.619, 2.805, -2.296], [-3.239, 0.0, -0.316], [0.0, 0.0, -0.316], [-1.619, 2.805, -0.316], [0.0, 1.87, 0.316], [-1.619, 4.675, 0.316], [-3.239, 1.87, 0.316], [0.0, 1.87, 2.296], [-1.619, 4.675, 2.296], [-3.239, 1.87, 2.296], [-3.239, 0.0, 2.929], [0.0, 0.0, 2.929], [-1.619, 2.805, 2.929], [-3.269, 0.032, 4.938], [0.014, -0.044, 4.939], [-1.607, 2.814, 4.931], [-0.008, 1.835, 5.355], [-1.654, 4.688, 5.376], [-3.214, 1.88, 5.876], [1.183, 6.11, 8.015], [-2.175, 0.755, 8.02], [-0.493, 3.439, 8.748], [-3.675, -0.415, 8.684], [-0.558, -0.197, 8.73], [-2.178, 2.476, 9.018], [-0.341, 3.489, 10.863], [-3.569, -0.333, 10.703], [-0.385, 5.41, 10.772], [-2.053, 2.582, 10.981], [-2.031, 0.596, 11.548], [1.126, 0.734, 11.633], [-1.825, 2.729, 13.34], [-2.242, 0.876, 13.296], [0.851, 4.271, 13.429], [-3.589, 3.227, 13.458], [-0.146, 2.888, 13.992], [-3.093, -0.645, 14.06], [-0.496, 0.874, 14.065], [-3.488, 3.071, 15.674], [-0.452, 0.494, 15.923], [-2.782, -0.848, 15.926], [-0.371, 3.272, 16.695], [-2.75, 1.78, 16.793], [-1.934, 3.184, 18.939], [0.482, 4.578, 18.943], [-1.938, 0.353, 19.109], [0.512, 1.724, 18.797], [-2.753, 1.779, 21.345], [-0.3, 3.138, 21.2], [-2.762, -1.075, 21.303], [-0.282, 0.362, 21.285]]}, "structure_relaxed_in_r2scan": {"lattice_angstrom": [[0.0, 5.61, 0.0], [-4.858, -2.805, 0.0], [3.118, 1.128, 39.103]], "species": ["Al", "Al", "Al", "Al", "Zn", "O", "Al", "Al", "O", "O", "O", "Zn", "Zn", "Al", "O", "O", "O", "Zn", "Zn", "Zn", "O", "O", "O", "Zn", "Zn", "Zn", "O", "O", "O", "Zn", "Zn", "Zn", "O", "O", "O", "Zn", "Zn", "Zn", "O", "O", "O", "Zn", "Zn", "Zn", "O", "O", "O", "Zn", "Zn", "Zn", "Zn", "Zn", "Zn", "O", "O", "O", "O", "Zn", "Zn", "Zn", "O", "O", "O", "Al", "O", "Al", "Al", "O", "O", "O", "Al", "Al", "Al", "Al", "Al", "Al", "Al", "Al", "Al", "Al", "Al", "Al"], "cartesian_positions_angstrom": [[-4.236, -2.248, -15.568], [-1.849, 2.042, -15.583], [-4.175, 0.672, -15.553], [-1.781, -0.822, -14.838], [-0.216, 2.085, -13.733], [-1.736, -0.55, -12.983], [-0.118, 0.026, -12.368], [-3.3, 0.073, -12.322], [-3.572, 1.801, -11.984], [-0.594, 0.381, -10.648], [-3.36, -0.481, -10.603], [-2.766, 2.114, -10.236], [-1.563, 4.308, -10.033], [-0.111, 1.948, -9.974], [-3.218, 1.873, -8.312], [-4.85, -0.945, -8.2], [-1.604, 4.665, -8.076], [-3.205, 0.038, -7.54], [-4.818, 2.762, -7.525], [-1.648, 2.794, -7.461], [-3.239, 0.008, -5.581], [0.019, 0.001, -5.571], [-1.614, 2.792, -5.531], [0.019, 1.865, -4.892], [-1.614, 4.685, -4.904], [-3.24, 1.862, -4.88], [0.0, 1.87, -2.929], [-1.619, 4.675, -2.929], [-3.239, 1.87, -2.929], [-3.239, 0.0, -2.296], [0.0, 0.0, -2.296], [-1.619, 2.805, -2.296], [-3.239, 0.0, -0.316], [0.0, 0.0, -0.316], [-1.619, 2.805, -0.316], [0.0, 1.87, 0.316], [-1.619, 4.675, 0.316], [-3.239, 1.87, 0.316], [0.0, 1.87, 2.296], [-1.619, 4.675, 2.296], [-3.239, 1.87, 2.296], [-3.239, 0.0, 2.929], [0.0, 0.0, 2.929], [-1.619, 2.805, 2.929], [-3.289, 0.014, 4.938], [0.016, -0.072, 4.896], [-1.578, 2.798, 4.93], [-0.002, 1.778, 5.576], [-1.655, 4.686, 5.362], [-3.2, 1.89, 5.753], [1.126, 6.224, 7.966], [-2.115, 0.801, 8.042], [-0.496, 3.482, 8.762], [-3.642, -0.318, 8.69], [-0.536, -0.155, 8.775], [-2.219, 2.557, 8.948], [-0.375, 3.495, 10.854], [-3.58, -0.305, 10.698], [-0.394, 5.427, 10.798], [-2.091, 2.599, 10.949], [-2.048, 0.627, 11.541], [1.115, 0.766, 11.633], [-1.836, 2.749, 13.336], [-2.252, 0.903, 13.292], [0.839, 4.292, 13.42], [-3.596, 3.257, 13.454], [-0.17, 2.926, 14.021], [-3.089, -0.617, 14.066], [-0.501, 0.89, 14.045], [-3.503, 3.101, 15.672], [-0.461, 0.52, 15.901], [-2.774, -0.834, 15.934], [-0.372, 3.297, 16.684], [-2.755, 1.818, 16.754], [-1.928, 3.203, 18.919], [0.501, 4.587, 18.935], [-1.917, 0.346, 19.028], [0.546, 1.73, 18.796], [-2.762, 1.766, 21.316], [-0.318, 3.138, 21.191], [-2.769, -1.078, 21.301], [-0.292, 0.348, 21.283]]}}], "notes_on_the_results": {"notes": ["in cell 1 one or more of the contact's atoms have at least four O neighbours, as in their oxide, which the mixed layer's thickness can miss; the barrier is that of this reacted interface", "in cell 1 the two interfaces together hold much more O than the semiconductor's formula gives, as the search could add and remove atoms; a real contact with less O to draw on could have another barrier", "at electron barriers under 0.37 eV the Fermi level is inside r²SCAN's own conduction band, whose electrons may hold the barrier up", "in its cell the two crystals have mixed, so the interface isn't abrupt: the barrier there is that of the mixed layer found, and not of the contact's own crystal and face, and the interface energy includes the heat of that reaction, as far as this thin cell and short search let it go", "the search could add or remove atoms at the chemical potentials given, as if from a reservoir, and the interface energy includes what that gained; had the two crystals been their only source, with pure elements left over, the same cells would give −2.55 J/m², or less if those elements reacted in turn"]}, "run_times": ["structure search with the learned potential PET-MAD, 5 runs (82 to 187 atoms): 325 to 865 s each on 16 vCPUs (AMD EPYC).", "r²SCAN relaxation in our DFT code (82 atoms): 133 s on 16 vCPUs (AMD EPYC).", "r²SCAN single point in our DFT code (82 atoms): 155 s on 16 vCPUs (AMD EPYC)."]}